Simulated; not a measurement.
{"formula": "HfZrTiNi3PdAs4", "space_group": "Pm", "property": "band gap", "method": {"name": "HSE06, without phonons or spin–orbit coupling, but for the values that name the coupling", "program": "dft", "known_error": "In our tests HSE06 closed several narrow gaps, of up to 0.3 eV, and an optical one of 0.75 eV. A zero can also be false where the real crystal has a lower symmetry."}, "values": {"band_gap_eV": 0.0, "band_gap_with_spin_orbit_eV": 0.0}, "structure": {"cell": {"a": 6.394, "b": 3.784, "c": 7.289, "beta": 89.84}, "sites": [["Hf", "1a", 0, 0, 0], ["Zr", "1b", 0.0689, 0.5, 0.6147], ["Ti", "1a", 0.5136, 0, 0.1204], ["Ni", "1a", 0.9085, 0, 0.3643], ["Ni", "1b", 0.1551, 0.5, 0.2479], ["Ni", "1b", 0.6944, 0.5, 0.8724], ["Pd", "1a", 0.3949, 0, 0.7347], ["As", "1a", 0.2966, 0, 0.4046], ["As", "1a", 0.777, 0, 0.6782], ["As", "1b", 0.3024, 0.5, 0.9484], ["As", "1b", 0.7748, 0.5, 0.205]], "relaxed_in": "r²SCAN", "starting_structure": "a calculated one from the Open Quantum Materials Database"}, "ground_state": {"method": "r²SCAN", "program": "dft", "energy_above_hull_meV_per_atom": 21, "band_gap_eV": 0.0, "band_gap_with_spin_orbit_eV": 0.0, "magnetic_order": "none"}, "notes_on_the_results": {"notes": ["The valence and conduction bands overlap, by at least 0.34 eV.", "When HSE06 is made self-consistent with spin–orbit coupling, any gap is still under 0.05 eV."]}, "run_times": {"this_property": ["HSE06 single point with band energies (11 atoms, 105 k-points, bands at 14 k-points): 45 s on 16 vCPUs (AMD EPYC).", "HSE06+SOC single point with band energies (11 atoms, 105 k-points, bands at 4 k-points): 4.9 min on 32 vCPUs (AMD EPYC).", "Together these used 2.8 vCPU-hours."]}}